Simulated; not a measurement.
{"formula": "La2S3", "space_group": "Pnma", "property": "sound speeds, the Debye temperature, and rough estimates of the thermal conductivity", "method": {"name": "Christoffel's equation for sound, starting from the crystal as relaxed in optB88-vdW", "program": "VASP 6.6.1", "run_in": "optB88-vdW", "by_quantity": ["Debye temperature, longitudinal speed of sound, transverse speed of sound: optB88-vdW, from the elastic constants"], "in_general": "The elastic constants, from strained cells in the ground state's own method, give the speeds and the Debye temperature. Cahill's model gives the conductivity of a glass, and Slack's formula a rough one for the crystal, with no scattering calculated and the anharmonicity guessed from Poisson's ratio. In our test on 51 measured crystals, with r²SCAN's elastic constants, Slack's was typically off by a factor of 2.6, either way. The ground state's own program gives the stresses. Our own scripts fit the elastic constants to them, and apply the published formulas."}, "structure": {"cell": {"a": 7.605, "b": 4.158, "c": 15.871}, "sites": [["La", "4c", 0.1445, 0.25, 0.2046], ["La", "4c", 0.2648, 0.25, 0.956], ["S", "4c", 0.0099, 0.25, 0.3903], ["S", "4c", 0.1463, 0.25, 0.7801], ["S", "4c", 0.3715, 0.25, 0.567]], "relaxed_in": "optB88-vdW", "starting_structure": "a measured one from the Crystallography Open Database"}, "values": {"longitudinal_sound_speed_of_a_polycrystal_in_km/s": 4.92, "shear_sound_speed_of_a_polycrystal_in_km/s": 2.65, "Debye_mean_of_the_sound_speeds_in_km/s": 2.95, "highest_sound_speed_in_any_direction_in_km/s": 5.24, "lowest_sound_speed_in_any_direction_in_km/s": 2.35, "acoustic_impedance_of_a_polycrystal_in_MRayl": 24.4, "Debye_temperature_from_the_elastic_constants_in_K": 300, "least_lattice_thermal_conductivity_at_300_K_by_Cahill's_model_in_W/(m_K)": 0.62, "lattice_thermal_conductivity_at_300_K_by_Slack's_formula_in_W/(m_K)": 2.7}, "notes_on_the_results": {"notes": ["Sound, from the elastic constants by VASP's optB88-vdW: in a polycrystal 4.92 km/s lengthwise and 2.65 in shear, from a bulk modulus of 73.8 GPa, a shear modulus of 34.7 GPa and a density of 4.95 g/cm³. Its acoustic impedance is 24.4 MRayl.", "The three waves' speeds in km/s are 4.53, 2.85 and 2.71 along a; 5.24, 2.85 and 2.65 along b; 4.77, 2.71 and 2.65 along c. Over all directions they range from 2.35 to 5.24.", "Debye temperature: 300 K, from a mean speed of 2.95 km/s, which is over the single crystal's directions and weights the slowest waves most.", "Cahill's model gives 0.62 W/(m K) at 300 K for the conductivity that its lattice would have as a glass, which is roughly the least that it could have.", "Slack's formula gives 2.7 W/(m K) at 300 K, for 20 atoms in the primitive cell and a Grüneisen parameter of 1.75, which is only guessed from Poisson's ratio, 0.30. No scattering of phonons was calculated."]}, "run_times": {"this_calculation": ["The learned potential PET-OMat, finite-difference Hessian to precondition DFT's relaxation, 7 runs (20 atoms): 9 to 13 s each on 4 vCPUs (AMD EPYC), summing to 82 s.", "VASP, optB88-vdW relaxation in a fixed cell for the elastic constants, 7 runs (20 atoms, 48 k-points): from 4.5 min (2 steps) to 9.7 min (3 steps) on 32 vCPUs, summing to 53 min.", "Together these used 28 vCPU-hours."]}}